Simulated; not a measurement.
{"formula": "InO(OH)", "space_group": "Pmn2_1", "property": "dielectric response", "method": {"name": "r²SCAN perturbation theory, at 0 K", "program": "dft"}, "notes": ["Any group that turns in the real crystal, and would add to the static permittivity, is held here in one orientation.", "The indices and the reflectance, at normal incidence, hold well below the gap and above the vibrations, and the polarisability is by Clausius and Mossotti's relation. A single permittivity is a mean over directions, and the single index and the reflectance follow from the mean electronic permittivity. The principal indices are listed lowest first, and the birefringence is their spread.", "Tensors have x along a and y in the plane of a and b, and a Born tensor is that of the atom at its site's listed position, with a row for each direction of the field. An element's sites are numbered in the structure's order.", "The listed frequencies are harmonic, at Γ and transverse, with each degenerate set given once. Stability away from Γ wasn't calculated.", "The static permittivity is for a cell that keeps its shape, so it leaves out any part from a piezoelectric strain.", "The remaining notes are on the crystal's structure and ground state.", "The gap in r²SCAN is typically 20 to 30% too narrow, by our tests."], "caution": "Some of these results are doubtful; see the notes after them.", "structure": {"cell": {"a": 3.294, "b": 4.604, "c": 5.294}, "sites": [["In", "2a", 0, 0.2261, 0], ["O", "2a", 0, 0.0217, 0.3614], ["O", "2a", 0, 0.4842, 0.6377], ["H", "2a", 0, 0.3065, 0.5227]], "relaxed_in": "r²SCAN", "starting_structure": "a measured one from the Crystallography Open Database"}, "values": {"static_permittivity": 10.3, "electronic_permittivity": 3.85, "ionic_permittivity": 6.46, "refractive_index": 1.96, "principal_refractive_indices": [1.952, 1.965, 1.969], "birefringence": 0.017, "reflectance_below_the_gap": 0.105, "electronic_polarisability_Å3_per_formula_unit": 4.67, "static_permittivity_tensor": [[8.81, 0, 0], [0, 11.8, 0], [0, 0, 10.3]], "electronic_permittivity_tensor": [[3.88, 0, 0], [0, 3.81, 0], [0, 0, 3.86]], "born_charges_e": [{"site": "In", "mean": 3.33, "tensor": [[3.47, 0, 0], [0, 3.15, -0.24], [0, -0.04, 3.38]]}, {"site": "O1", "mean": -2.15, "tensor": [[-2.06, 0, 0], [0, -2.18, 0.12], [0, 0.19, -2.22]]}, {"site": "O2", "mean": -1.95, "tensor": [[-1.62, 0, 0], [0, -2.34, 0.01], [0, 0.05, -1.88]]}, {"site": "H", "mean": 0.77, "tensor": [[0.21, 0, 0], [0, 1.37, 0.79], [0, 0.68, 0.72]]}], "infrared_active_frequencies_cm-1": [153, 187, 270, 276, 283, 335, 403, 421, 427, 482, 489, 611, 1135, 1258, 1292, 2648, 2665], "permittivity_that_each_adds": [0.07, 0.22, 1.82, 1.48, 0.8, 0.06, 0.81, 0.37, 0.14, 0.01, 0.32, 0.06, 0.03, 0.03, 0.01, 0.06, 0.15], "other_optical_frequencies_cm-1": [106, 298, 445, 1110], "highest_polar_longitudinal_frequency_cm-1": 2818}, "ground_state": {"method": "r²SCAN", "program": "dft", "energy_above_hull_meV_per_atom": 0, "magnetic_order": "none"}, "notes_on_the_results": {"notes": ["Of the 6.46 that the ions add to the mean permittivity, 1.82 comes from the vibration at 270 cm⁻¹ (kinetic energy 73% O and 27% In), 1.48 from that at 276 cm⁻¹ (80% O and 20% In) and 0.81 from that at 403 cm⁻¹ (87% O and 12% In). The lowest vibration that adds 0.1 or more is at 187 cm⁻¹ (88% In and 11% O), and adds 0.22. The polar vibrations' mean frequency, weighted by what each adds and taken over inverse squares, is 300 cm⁻¹.", "The lowest optical vibration's kinetic energy is 90% In and 10% O, and the highest one's 93% H.", "A proton lies in a short hydrogen bond, which harmonic vibrations describe poorly."], "on_the_method": {"known_error": "In our tests against measurements, in r²SCAN, electronic permittivities of main-group and closed-shell compounds were typically 4% too high (65 crystals), and static ones under 20 were 4% off (85, mostly measured at room temperature), but no tested crystal was molecular or hydrogen-bonded."}}, "run_times": {"this_property": ["r²SCAN DFPT Γ-point phonons, permittivity and Born charges with their ground state (8 atoms, 200 k-points, further k-points of its own for the field's response): 20 s on 16 vCPUs (AMD EPYC)."]}}